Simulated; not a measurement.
{"formula": "ScW5Mo6", "space_group": "Immm", "property": "plasma frequency and Fermi velocity", "method": {"name": "r²SCAN", "program": "The DFT code and BoltzTraP2 26.3.1", "known_error": "In our tests on 28 metals, its plasma frequencies missed the measured ones by 13% in the median and were mostly too high, most of all in the magnets Fe and FeSn, at 1.7 and 2.6 times the measured."}, "notes": ["BoltzTraP2 interpolated the bands from 9786 irreducible k-points. The sums over the Fermi surface are at 300 K, without spin–orbit coupling. The plasma frequency is Drude's, unscreened. All electrons are taken to have one mean free path λ, which isn't calculated. Correlations that make electrons heavier are left out."], "structure": {"cell": {"a": 4.491, "b": 6.347, "c": 13.446}, "sites": [["Sc", "2a", 0, 0, 0], ["W", "2d", 0.5, 0, 0.5], ["W", "4i", 0, 0, 0.3338], ["W", "4j", 0.5, 0, 0.167], ["Mo", "4h", 0, 0.2446, 0.5], ["Mo", "8l", 0, 0.253, 0.1695]], "relaxed_in": "r²SCAN", "starting_structure": "a calculated one from the Alexandria database"}, "values": {"plasma_frequency_eV": 6.16, "rms_fermi_velocity_1e5_m_per_s": 6.56, "resistivity_times_mean_free_path_1e-16_ohm_m2": 8.97, "lowest_plasma_frequency_eV": 6.09, "highest_plasma_frequency_eV": 6.22, "resistivity_times_mean_free_path_along_best_axis_1e-16_ohm_m2": 8.92, "resistivity_times_mean_free_path_along_worst_axis_1e-16_ohm_m2": 9.03}, "ground_state": {"method": "r²SCAN", "program": "dft", "energy_above_hull_meV_per_atom": 17, "magnetic_order": "none"}, "notes_on_the_results": {"notes": ["The plasma frequency is 6.22 eV along b, 6.15 along a and 6.09 along c, with a root mean square of 6.16. On their own k-mesh, these sums have 0.54 states per eV and atom at the Fermi level.", "The resistivity times λ is 8.92 × 10⁻¹⁶ Ω m² along b, 8.96 along c and 9.03 along a, with a harmonic mean of 8.97."]}, "run_times": {"this_property": ["r²SCAN single point with band energies, 22 runs (12 atoms, 240 k-points): from 10 s (bands at 77 k-points) to 49 s (bands at 1,087 k-points) on 16 vCPUs, summing to 9.7 min.", "BoltzTraP2, band interpolation and Boltzmann transport, 4 runs (12 atoms): from 6 s (9 bands, 77 irreducible k-points) to 14 s (8 bands, 1,178 irreducible k-points) on 4 vCPUs (Intel Xeon), summing to 36 s.", "BoltzTraP2, band interpolation and Boltzmann transport, 2 runs (12 atoms, 9 bands): 41 s (3,306 irreducible k-points) and 5.2 min (9,786 irreducible k-points) on 32 vCPUs (AMD EPYC).", "Together these used 5.8 vCPU-hours."]}}